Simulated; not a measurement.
{"formula": "Y3Cu4Zn4", "space_group": "Immm", "property": "electric field gradients and quadrupole couplings", "method": {"name": "r²SCAN", "program": "dft", "known_error": "In our tests on 74 crystals, 83 quadrupole couplings of various elements lay typically 10% from the measured ones, and within 25% four times in five, though small ones can be far off."}, "notes": ["The gradients are for atoms at rest. Vzz is the tensor's principal value of largest size. A coupling is the size of eQVzz/h, for the isotope's tabulated quadrupole moment Q (Stone, IAEA, INDC(NDS)-0833, 2021). A site's number counts its element's sites in the structure's order."], "caution": "Some of these results are doubtful; see the notes after them.", "structure": {"cell": {"a": 3.731, "b": 4.138, "c": 25.758}, "sites": [["Y", "2a", 0, 0, 0], ["Y", "4j", 0.5, 0, 0.352], ["Cu", "4i", 0, 0, 0.4526], ["Cu", "4j", 0.5, 0, 0.1911], ["Zn", "4i", 0, 0, 0.253], ["Zn", "4j", 0.5, 0, 0.0967]], "relaxed_in": "r²SCAN", "starting_structure": "a calculated one from the Alexandria database"}, "values": {"sites": {"Y1": {"Vzz_1e21_V_per_m2": -5.89, "asymmetry": 0.17}, "Y2": {"Vzz_1e21_V_per_m2": -4.5, "asymmetry": 0.9}, "Cu1": {"Vzz_1e21_V_per_m2": 6.2, "asymmetry": 0.45, "Vzz_axis": "along a", "isotope": "63Cu", "quadrupole_coupling_size_MHz": 33.0, "highest_NQR_line_MHz": 17.0}, "Cu2": {"Vzz_1e21_V_per_m2": 2.1, "asymmetry": 0.2, "Vzz_axis": "along a", "isotope": "63Cu", "quadrupole_coupling_size_MHz": 11.2, "highest_NQR_line_MHz": 5.63}, "Zn1": {"Vzz_1e21_V_per_m2": 3.05, "asymmetry": 0.74, "isotope": "67Zn", "quadrupole_coupling_size_MHz": 9.01, "highest_NQR_line_MHz": 2.49}, "Zn2": {"Vzz_1e21_V_per_m2": 7.4, "asymmetry": 0.19, "isotope": "67Zn", "quadrupole_coupling_size_MHz": 21.8, "highest_NQR_line_MHz": 6.5}}}, "ground_state": {"method": "r²SCAN", "program": "dft", "energy_above_hull_meV_per_atom": 38, "magnetic_order": "none"}, "notes_on_the_results": {"notes": ["At Cu2, a coarser mesh of k-points changes the gradient by 5%.", "By Löwdin's projections, Cu1's d orbitals hold 9.74 electrons, and dxy + dx²−y² − (dxz + dyz)/2 − dz² is −0.01, with z along the axis of Vzz; Cu2's d orbitals hold 9.76 electrons, and dxy + dx²−y² − (dxz + dyz)/2 − dz² is 0.00, with z along the axis of Vzz. These counts move charge from anions to cations, so they compare only between sites with like neighbours, and to about 0.03 electron. A positive imbalance makes Vzz more positive, but uneven p orbitals, which aren't counted, often outweigh it.", "At Y1, Y2, Zn1 and Zn2, a coarser mesh of k-points may change the gradient by up to a quarter, or by 0.04 × 10²¹ V/m² where it is small.", "Where the asymmetry is near 1, Vzz's sign and axis say little."]}, "run_times": {"this_property": ["r²SCAN single point with electric field gradients (11 atoms, 960 k-points): 22 s on 16 vCPUs (AMD EPYC).", "r²SCAN single point with electric field gradients (11 atoms, 480 k-points): 43 s on 4 vCPUs (AMD EPYC).", "r²SCAN single point (11 atoms, 480 k-points): 52 s on 4 vCPUs (AMD EPYC).", "Together these used 12 vCPU-minutes."]}}